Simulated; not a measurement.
{"formula": "Ba4AuTe3", "space_group": "Pmmm", "property": "relaxed structure and formation energy", "method": {"name": "r²SCAN+rVV10", "program": "dft"}, "notes": ["A learned potential took the relaxation's first steps, and DFT finished it. No distortion of lower symmetry was looked for, except any that an order of spins or orbitals brings, so the crystal may be unstable against one.", "The values with spin–orbit coupling rest on a further run, with no atom moved and the spins started along c. All the others leave it out.", "The hull is built from a list of measured and predicted phases of these elements, in the same method. Most of those were relaxed by a learned potential and then loosely by DFT, which in a few left the potential's cell as it was.", "In our tests the cohesive energies of 22 transition metals missed by 0.4 eV per atom on average, and a compound carries its elements' errors in proportion.", "The states at the Fermi level are averaged over about 0.1 eV.", "A label such as Ba1 counts that element's sites, in the structure's order.", "The formation energy is relative to bcc Ba, fcc Au and trigonal Te.", "Our list of phases has no other structure of this formula, so none was compared."], "caution": "Some of these results are doubtful; see the notes after them.", "structure": {"cell": {"a": 4.893, "b": 6.953, "c": 9.825}, "sites": [["Ba", "1a", 0, 0, 0], ["Ba", "1c", 0, 0, 0.5], ["Ba", "2t", 0.5, 0.5, 0.2432], ["Au", "1e", 0, 0.5, 0], ["Te", "1g", 0, 0.5, 0.5], ["Te", "2s", 0.5, 0, 0.2493]], "relaxed_in": "r²SCAN+rVV10", "before_relaxation": {"source": "a calculated one from the Open Quantum Materials Database", "space_group": "Pm", "cell": {"a": 6.996, "b": 4.938, "c": 9.926, "beta": 91.03}, "sites": [["Ba", "1a", 0, 0, 0], ["Ba", "1a", 0.0072, 0, 0.5], ["Ba", "1b", 0.4945, 0.5, 0.7488], ["Ba", "1b", 0.51, 0.5, 0.2546], ["Au", "1a", 0.5086, 0, 0.5019], ["Te", "1a", 0.5, 0, 0.0018], ["Te", "1b", 0.0099, 0.5, 0.2509], ["Te", "1b", 0.994, 0.5, 0.749]]}}, "values": {"formation_energy_eV_per_atom": -1.682, "energy_above_hull_meV_per_atom": 93, "cohesive_energy_eV_per_atom": 4.21, "band_gap_eV": 0.0, "states_at_fermi_level_per_eV_per_atom": 0.46, "unenhanced_sommerfeld_coefficient_mJ_per_K2_per_mol_of_atoms": 1.08, "density_g_per_cm3": 5.61, "volume_Å3_per_atom": 41.78, "magnetic_order": "ferromagnetic", "kind_of_order_is_decided_in_this_method": false, "net_moment_μB_per_formula_unit": 0.84, "formation_energy_with_spin_orbit_eV_per_atom": -1.675, "band_gap_with_spin_orbit_eV": 0.0, "states_at_fermi_level_with_spin_orbit_per_eV_per_atom": 0.51, "dimensions_of_bonding": 3, "is_polar": false, "nearest_neighbours_Å": {"Ba–Au": 3.42, "Ba–Te": 3.46}, "neighbours": {"Ba1": "4 Te at 3.46 Å and 2 Au at 3.48 Å", "Ba2": "6 Te (4 at 3.47 and 2 at 3.48 Å) [BaTe₆ octahedron]", "Ba3": "2 Au at 3.42 Å and 4 Te (2 at 3.48 and 2 at 3.51 Å)", "Au": "6 Ba (4 at 3.42 and 2 at 3.48 Å) [octahedron]", "Te1": "6 Ba (2 at 3.48 and 4 at 3.51 Å)", "Te2": "6 Ba (2 at 3.46, 2 at 3.47 and 2 at 3.48 Å)"}, "lowest_mixture_of_other_formulas": [{"formula": "BaTe", "space_group": "Fm-3m", "share_of_atoms": 0.75, "formation_energy_eV_per_atom": -2.114, "structure_is_from": "the Materials Project"}, {"formula": "BaAu", "space_group": "Pnma", "share_of_atoms": 0.25, "formation_energy_eV_per_atom": -0.756, "structure_is_from": "the Materials Project"}], "energy_above_that_mixture_meV_per_atom": 93}, "notes_on_the_results": {"notes": ["The crystal's relaxation began in space group Pm with 8 atoms in the primitive cell, and ended within 0.03 Å of the higher symmetry of space group Pmmm.", "Through its 4 Te, Ba1 shares edges with 4 Ba, and corners with 12 Ba (Ba–Te–Ba 89 to 180°). Through its 6 Te, Ba2 shares edges with 12 Ba, and corners with 6 Ba (Ba–Te–Ba 180°). Through its 4 Te, Ba3 shares edges with 5 Ba, and corners with 10 Ba (Ba–Te–Ba 88 to 180°). That count leaves out Au.", "The magnetic order is undecided, since no order with opposed spins was tried. DFT often gives a metal weak moments that the real one lacks, so this one's may not be real."], "on_the_method": {"known_error": "On compounds with a large volume per atom in our tests, it missed measured formation enthalpies by 0.06 eV per atom and volumes by 1.7% on average. Its competing phases and elements may have used any of our builds. Put on one zero, their energies agreed within 0.13 meV per atom in nine of ten, but about one magnetic run in fifty ended in another state."}}, "run_times": {"relaxation_and_ground_state": ["The learned potential PET-MAD, first guess at the structure, which DFT may not use (8 atoms): 12 s on 4 vCPUs (Intel Xeon).", "r²SCAN+rVV10 single point, 2 runs (8 atoms): 51 s (100 k-points, light settings) and 60 s (32 k-points, spin-polarised) on 4 vCPUs (Intel Xeon).", "r²SCAN+rVV10 single point, 2 runs (8 atoms, 100 k-points, spin-polarised, light settings): 9 to 14 s each on 16 vCPUs (Intel Xeon).", "r²SCAN+rVV10 relaxation, 4 runs (8 atoms): from 30 s (120 k-points, 6 steps) to 97 s (240 k-points, spin-polarised, 4 steps) on 16 vCPUs (Intel Xeon), summing to 4.1 min.", "r²SCAN+rVV10 single point with band energies, 2 runs (8 atoms, 240 k-points, spin-polarised): 73 s (bands at 35 k-points) and 1.7 min (bands at 195 k-points) on 16 vCPUs (Intel Xeon).", "r²SCAN+rVV10 single point with density of states (8 atoms, 72 k-points, 576-point k-mesh for the density of states, spin-polarised): 68 s on 16 vCPUs (Intel Xeon).", "r²SCAN+rVV10+SOC single point with density of states, 2 runs (8 atoms, 72 k-points, 576-point k-mesh for the density of states): 3.0 to 7.1 min each on 16 vCPUs (Intel Xeon).", "r²SCAN+rVV10+SOC single point with density of states (8 atoms, 72 k-points, 576-point k-mesh for the density of states): 13 min on 32 vCPUs (Intel Xeon).", "Together these used 12 vCPU-hours."]}}